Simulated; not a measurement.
{"formula": "Mg3Sn(CO3)4", "space_group": "R32", "property": "lattice thermal conductivity", "of": {"temperature_K": 300}, "method": {"name": "harmonic phonons by finite displacements in r²SCAN", "program": "Our DFT code for the forces and phonopy 4.13 for the interpolation, with our own scripts for the force constants and sums", "known_error": "In our tests of r²SCAN, 11 of 136 crystals with a measured structure had an imaginary mode, and in 7 crystals whose lowest mode was at 20i to 73i cm⁻¹, VASP's lay within 9 cm⁻¹ of it."}, "notes": ["The values leave out spin–orbit coupling.", "The remaining notes are on the crystal's structure and ground state.", "The gap in r²SCAN is typically 20 to 30% too narrow, by our tests.", "With spin–orbit coupling a gap in r²SCAN is usually too narrow, so it needn't be nearer the real one than the gap without."], "caution": "Some of these results are doubtful; see the notes after them.", "values": {"conductivity_W_per_m_K": null}, "structure": {"cell": {"a": 9.58, "c": 7.885}, "sites": [["Mg", "9d", 0.5465, 0, 0], ["Sn", "3a", 0, 0, 0], ["C", "3b", 0, 0, 0.5], ["C", "9e", 0.4536, 0, 0.5], ["O", "9e", 0.5884, 0, 0.5], ["O", "9e", 0.8655, 0, 0.5], ["O", "18f", 0.0113, 0.2122, 0.1902]], "relaxed_in": "r²SCAN", "starting_structure": "a calculated one from the Alexandria database"}, "ground_state": {"method": "r²SCAN", "program": "our DFT code", "energy_above_hull_meV_per_atom": 59, "magnetic_order": "none"}, "notes_on_the_results": {"notes": ["No conductivity was calculated, since the Boltzmann equation needs every phonon to be real.", "There are imaginary modes at 1 of the 4 wavevectors that were calculated. The lowest calculated mode is 63i cm⁻¹ at Γ. It has 81% of its kinetic energy on O and 11% on Sn, and moves the atoms mostly perpendicular to c. O moves furthest. So the crystal would distort at 0 K, unless zero-point motion prevents it. Heat can make such a structure stable, which harmonic phonons can't show."]}, "run_times": {"this_property": ["Our DFT code, r²SCAN single point, 27 runs (20 atoms, 4×4×4 k-mesh): 15 to 21 s each on 4 vCPUs (AMD EPYC), summing to 8.7 min.", "Our DFT code, r²SCAN single point, 75 runs (40 atoms, 32 k-points): 11 to 17 s each on 16 vCPUs (AMD EPYC), summing to 17 min.", "Our DFT code, r²SCAN DFPT permittivity and Born charges with their ground state (20 atoms, 54 k-points, further k-points of its own for the field's response): 13 s on 16 vCPUs (AMD EPYC).", "phonopy, phonon spectrum and thermal properties from given force constants (20 atoms): 3 s on 4 vCPUs (AMD EPYC).", "phonopy, phonon density of states from given force constants (20 atoms): 2 s on 4 vCPUs (AMD EPYC).", "Together these used 5.1 vCPU-hours."]}}